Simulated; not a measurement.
{"formula": "Bi2Te2O5(TeO3)2", "space_group": "P2_1/c", "property": "large polarons", "method": {"name": "r²SCAN, by Fröhlich's model and Feynman's solution of it, from the band masses, the Born charges and the vibrations at Γ", "program": "dft", "known_error": "In our tests on six simple semiconductors and halides, the electrons' coupling lay within 20% of the value that follows from measurements in five (listed by Devreese, arXiv:cond-mat/0004497) and was half of it in CuCl (whose measured phonon we took from memory), and holes, edges of d or f bands and compounds of Pb, Bi or Po weren't tested."}, "notes": ["Spin–orbit coupling is left out. Where an edge is made of the levels of Bi or Te, other than s levels, it can change that carrier's mass severalfold, and the other values change with the mass.", "Masses are in electron masses, at the polar phonons' energy from each band edge, and α is the Fröhlich coupling. The model leaves out short-range forces, which can trap a carrier whatever its α.", "Here k is in the reciprocal vectors of the cell that is given.", "The remaining notes are on the crystal's structure and ground state.", "Without spin–orbit coupling, the gap in r²SCAN of a compound of Pb, Bi or Po can be far wider than the real one, as it is in PbTe and Bi₂Te₃.", "With spin–orbit coupling a gap in r²SCAN is usually too narrow, so it needn't be nearer the real one than the gap without."], "caution": "Some of these results are doubtful; see the notes after them.", "structure": {"cell": {"a": 7.019, "b": 8.015, "c": 19.64, "beta": 105.76}, "sites": [["Bi", "4e", 0.143, 0.1183, 0.0778], ["Bi", "4e", 0.347, 0.6106, 0.915], ["Te", "4e", 0.0351, 0.1643, 0.2542], ["Te", "4e", 0.1827, 0.6431, 0.0722], ["Te", "4e", 0.3395, 0.1197, 0.926], ["Te", "4e", 0.4874, 0.0846, 0.7424], ["O", "4e", 0.0571, 0.6762, 0.9702], ["O", "4e", 0.0637, 0.6466, 0.3444], ["O", "4e", 0.0991, 0.0717, 0.958], ["O", "4e", 0.2062, 0.5226, 0.7666], ["O", "4e", 0.2077, 0.154, 0.7493], ["O", "4e", 0.2439, 0.169, 0.3925], ["O", "4e", 0.321, 0.6544, 0.5836], ["O", "4e", 0.3673, 0.519, 0.0373], ["O", "4e", 0.3856, 0.6033, 0.1885], ["O", "4e", 0.4616, 0.1724, 0.0218], ["O", "4e", 0.4765, 0.224, 0.6649]], "relaxed_in": "r²SCAN", "starting_structure": "a measured one from the Crystallography Open Database"}, "values": {"electron_frohlich_coupling": 3.79, "electron_polaron_binding_meV": 171, "electron_polaron_mass_m_e": 4.0, "hole_frohlich_coupling": 6.86, "hole_polaron_binding_meV": null, "hole_polaron_mass_m_e": null, "mean_longitudinal_polar_phonon_meV": 43}, "ground_state": {"method": "r²SCAN", "program": "dft", "energy_above_hull_meV_per_atom": 0, "magnetic_order": "none"}, "notes_on_the_results": {"notes": ["ε∞ is 5.01 and ε₀ is 26.9, and 1/ε∞ − 1/ε₀, as a mean over directions, is 0.162. The longitudinal polar modes that screen most lie between 15 and 95 meV. One mean stands for them only roughly.", "Electrons, at the zone-boundary point k = (0.5, 0.5, −0.5): the conductivity mass is 1.5, and α uses ⟨√m⟩² = 1.5, over 2 bands. Summed over the polar modes, α is 3.79, and with a mean phonon of 43 meV the length √(ħ/2mω) is 7.8 Å. The polaron is bound by 171 meV, and its mass is 4.0. With the band's anisotropy, the coupling adds to the polaron's mass, to first order, as α = 4.32 would in a round band. The bands' mixing, which is left out, would make the polaron heavier. By direction and band, the masses run from about 0.65 to 4.0 or more, so one mass stands for them only roughly.", "Holes, at a point near k = (0.5, 0.12, 0): the conductivity mass is 5.4, and α uses ⟨√m⟩² = 4.8. Summed over the polar modes, α is 6.86, and with a mean phonon of 43 meV the length √(ħ/2mω) is 4.3 Å. The polaron is bound by 340 meV, and its mass is 71. The polaron's binding and mass count as no value, since so strongly coupled a carrier may well trap itself and hop, which a large polaron's model doesn't describe.", "Each band within 0.12 eV of an edge is calculated out to 0.4 Å⁻¹ from it, and interpolated smoothly between the calculated directions. The conductivity mass is from the carriers' mean squared speed in those bands, by Boltzmann's weights. Their kT is set to two fifths of the phonons' energy, so that a parabolic band's current would be carried at that energy.", "For the coupling and the range of masses, a band is taken as a parabola in each direction, which understates α and the polaron's mass where it flattens further out. Where it doesn't reach the phonons' energy, the parabola is fitted where it comes nearest to that, and is rough. In the coupling, a split-off band counts by its Boltzmann factor at 300 K, or is left out if it's over 0.04 eV away and flat in some direction. A polaron's mass is the conductivity mass times the factor that Feynman's whole solution gives for the ellipsoid that best fits its band.", "The remaining notes are on the crystal's structure and ground state.", "The ground state's band edges weren't searched for again with spin–orbit coupling, so its gap with that may be too wide."]}, "run_times": {"this_property": ["r²SCAN DFPT Γ-point phonons, permittivity and Born charges with their ground state (68 atoms, 12 k-points, further k-points of its own for the field's response): 11 min on 16 vCPUs (AMD EPYC).", "r²SCAN DFPT Γ-point phonons with their ground state (68 atoms, 40 k-points): 42 min on 16 vCPUs (AMD EPYC).", "r²SCAN single point with band energies, 2 runs (68 atoms, 12 k-points): 2.6 min (bands at 105 k-points) and 3.4 min (bands at 196 k-points) on 16 vCPUs (AMD EPYC).", "Together these used 16 vCPU-hours."]}}